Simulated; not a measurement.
{"material": "amorphous Hf₅₉Sr₂₄Si₁₀Zr₇ oxide", "family": "amorphous high-κ oxides", "design": {"base": "Hf", "second": "Si", "second_percent": 10, "third": "Sr", "third_percent": 24, "fourth": "Zr", "fourth_percent": 7, "nitrogen": 0}, "nominal_atomic_percent": {"Hf": 21.38, "O": 63.77, "Si": 3.62, "Sr": 8.7, "Zr": 2.54}, "method": "One cell of this glass, which learned potentials quenched from the melt and DFT then relaxed. One cell's values scatter about the glass's. Springs kept the hot anions from pairing. So fast a quench leaves more disorder than a real glass has, and the composition may really crystallise or unmix. VASP then calculated the cells in r²SCAN+rVV10 at one k-point, without spin. A cell counts as relaxed if no force is over 0.15 eV/Å. A learned potential proposes how the ions follow a strain or a field, and directions in which it slides are pinned. That can leave one cell's modulus a fifth too high. The moduli are Voigt's averages, an upper bound. Neighbours are counted within 1.32 times the cation's usual distance to its three nearest anions, and their means are over the cations. The mean bond length averages each kind of bond's median. The formation energy is from the elements' crystals and molecules, whose runs had their own cutoff and k-meshes, with no correction. The electrons' responses are plain r²SCAN's. The spectrum is of independent electrons on a finer mesh, with the empty bands raised by HSE06's shift. Tauc's line is fitted where α is 30,000 to 200,000 per cm, and no gap is given where it ends well below the cells' lowest transitions. The index is at 633 nm, from ε∞ in a finite field, with that spectrum's dispersion.", "check_against_measurements": {"summary": "Against measurements on dense films and bulk glasses of oxides and oxynitrides, this method's mean error, and its root-mean-square error in a change, were: density 1% low and 5% (45 cases); Young's modulus 18% low and 21% (29 cases); index 1% high and 3% (34 cases); dielectric constant κ 3% low and 37% (76 cases); Tauc gap 13% low and 23% (31 cases, and 1 with no value). Over amorphous materials of all sorts, they were 1% high and 2% for 50 bond lengths, and 1% high and 13% for 53 coordination numbers. No formation energy or thermal conductivity was compared.", "properties": {"density": {"bar": "met", "least_change_taken_as_resolved": "12%"}, "Young's modulus": {"bar": "missed, with an error in a change of 21% (23% among films), against a bar of 11% and 64% for predicting no change", "least_change_taken_as_resolved": "26%"}, "refractive index": {"bar": "missed, with an error in a change of 4.1% among films, against a bar of 3.5% and 19% for predicting no change", "least_change_taken_as_resolved": "7%"}, "dielectric constant κ": {"bar": "missed, with an error in a change of 37% (45% among films), against a bar of 15% and 90% for predicting no change", "least_change_taken_as_resolved": "57%"}, "Tauc gap": {"bar": "missed, with an error in a change of 23%, against a bar of 9% and 39% for predicting no change", "least_change_taken_as_resolved": "26%"}, "mean bond length": {"bar": "missed, with an error in a change of 2.7% among films, against a bar of 2% and 22% for predicting no change", "least_change_taken_as_resolved": "4%"}, "mean coordination number": {"bar": "missed, with an error in a change of 13% (15% among films), against a bar of 10% and 69% for predicting no change", "least_change_taken_as_resolved": "17%"}}}, "atoms_in_the_cell": {"Hf": 22, "O": 65, "Si": 4, "Sr": 9, "Zr": 2}, "density_g_per_cm3": 7.345, "youngs_modulus_gpa": 118.625, "mean_coordination": 6.216, "mean_bond_length_angstrom": 2.216, "formation_energy_ev_per_atom": -3.603, "bulk_modulus_gpa": 89.035, "shear_modulus_gpa": 46.412, "failures": [], "structure_from_the_learned_potential": {"cubic_cell_side_angstrom": 11.18, "positions_angstrom": {"Hf": [[1.452, 3.651, 5.206], [0.834, 0.104, 5.948], [9.515, 0.862, 8.263], [2.892, 10.786, 9.048], [4.596, 3.123, 0.677], [4.313, 1.889, 4.873], [8.736, 0.782, 4.621], [4.226, 2.612, 8.071], [8.922, 3.512, 10.335], [2.854, 6.257, 1.927], [7.372, 3.014, 2.696], [5.691, 0.304, 2.375], [6.524, 0.727, 9.914], [8.156, 8.438, 2.495], [1.02, 2.993, 8.238], [1.664, 2.723, 2.204], [3.986, 5.458, 6.354], [6.28, 0.247, 6.726], [8.944, 8.849, 5.738], [4.964, 8.219, 7.64], [11.15, 9.02, 8.306], [8.065, 9.039, 9.362]], "O": [[0.276, 8.001, 10.021], [0.348, 3.256, 0.74], [5.888, 1.451, 0.546], [8.592, 7.362, 10.356], [8.623, 1.453, 6.606], [5.378, 2.445, 2.805], [2.943, 4.216, 1.456], [2.229, 5.519, 5.215], [0.428, 3.691, 3.527], [7.663, 10.427, 5.553], [7.72, 0.874, 2.734], [10.64, 7.661, 5.051], [1.412, 0.549, 2.065], [2.041, 7.577, 3.229], [0.131, 4.001, 6.685], [4.668, 6.255, 2.9], [4.775, 11.126, 9.519], [6.725, 7.132, 1.501], [4.277, 1.014, 6.76], [1.659, 9.612, 5.066], [1.504, 10.223, 7.726], [10.146, 5.167, 10.702], [2.031, 10.696, 10.831], [1.257, 4.475, 9.721], [5.793, 5.851, 5.516], [9.653, 9.154, 1.154], [2.01, 1.768, 5.755], [4.569, 6.16, 8.134], [5.138, 9.8, 6.497], [3.625, 7.031, 0.359], [2.56, 1.692, 8.817], [8.453, 3.133, 1.065], [2.739, 4.026, 7.473], [10.342, 2.811, 9.114], [9.182, 9.682, 3.778], [3.943, 10.601, 1.444], [6.365, 1.555, 5.168], [4.8, 3.53, 6.217], [4.424, 0.146, 3.912], [7.875, 4.472, 9.042], [7.761, 7.495, 4.335], [8.404, 5.649, 6.051], [9.908, 10.346, 9.413], [4.706, 3.463, 9.925], [7.328, 10.262, 10.874], [9.316, 8.205, 7.804], [9.474, 6.854, 2.148], [2.935, 2.976, 3.796], [8.433, 1.534, 9.973], [6.245, 8.207, 9.249], [3.587, 7.533, 6.117], [8.623, 2.874, 4.208], [5.835, 4.684, 1.055], [7.023, 7.867, 6.663], [10.733, 0.627, 4.467], [10.268, 10.215, 6.624], [6.213, 1.898, 8.192], [6.387, 9.611, 2.479], [0.163, 1.235, 7.56], [7.512, 10.781, 8.295], [7.143, 5.009, 3.189], [3.554, 8.838, 8.928], [3.04, 1.79, 0.755], [0.96, 5.982, 0.79], [0.886, 7.39, 7.4]], "Si": [[6.096, 5.83, 2.233], [7.181, 6.627, 5.633], [0.484, 4.652, 11.133], [2.618, 0.226, 0.983]], "Sr": [[0.309, 9.551, 2.999], [4.388, 8.907, 4.224], [2.37, 6.713, 9.457], [6.186, 5.831, 10.024], [9.939, 5.805, 7.964], [5.131, 8.893, 0.171], [9.662, 5.319, 3.925], [7.316, 3.507, 6.483], [9.29, 0.314, 0.746]], "Zr": [[1.461, 7.578, 5.427], [10.188, 7.298, 0.314]]}}, "structure_relaxed_by_dft": {"cubic_cell_side_angstrom": 11.1, "positions_angstrom": {"Hf": [[1.403, 3.61, 5.099], [0.812, 0.106, 5.889], [9.468, 0.868, 8.221], [3.124, 10.772, 8.619], [4.494, 3.128, 0.73], [4.188, 1.801, 4.918], [8.646, 0.757, 4.576], [4.217, 2.72, 8.096], [8.867, 3.513, 10.256], [2.808, 6.195, 1.931], [7.25, 2.999, 2.669], [5.573, 0.298, 2.382], [6.54, 0.754, 9.939], [8.076, 8.439, 2.441], [1.039, 2.962, 8.149], [1.547, 2.6, 2.13], [3.939, 5.409, 6.277], [6.257, 0.234, 6.776], [8.876, 8.776, 5.735], [5.011, 8.089, 7.59], [0.035, 8.983, 8.285], [8.084, 9.007, 9.411]], "O": [[0.337, 7.938, 9.974], [0.231, 3.178, 0.679], [5.814, 1.502, 0.591], [8.554, 7.263, 10.297], [8.559, 1.446, 6.563], [5.254, 2.416, 2.864], [2.838, 4.158, 1.515], [2.214, 5.452, 5.07], [0.369, 3.663, 3.434], [7.601, 10.339, 5.566], [7.613, 0.879, 2.714], [10.549, 7.633, 5.007], [1.219, 0.456, 1.747], [1.996, 7.543, 3.184], [0.121, 3.966, 6.585], [4.613, 6.254, 2.939], [4.887, 10.923, 9.519], [6.675, 7.088, 1.483], [4.184, 0.927, 6.944], [1.652, 9.557, 4.994], [1.559, 10.105, 7.572], [10.091, 5.154, 10.57], [2.169, 10.653, 10.432], [1.294, 4.413, 9.667], [5.764, 5.767, 5.478], [9.599, 9.105, 1.105], [2.034, 1.787, 5.842], [4.616, 6.06, 8.062], [5.077, 9.733, 6.515], [3.61, 6.921, 0.35], [2.603, 1.761, 8.812], [8.357, 3.199, 1.066], [2.715, 4.098, 7.44], [10.258, 2.834, 8.972], [9.093, 9.687, 3.742], [3.829, 10.568, 1.412], [6.252, 1.489, 5.207], [4.72, 3.454, 6.153], [4.334, 0.083, 3.942], [7.79, 4.438, 8.966], [7.683, 7.48, 4.271], [8.381, 5.622, 5.984], [9.917, 10.295, 9.399], [4.665, 3.548, 9.917], [7.327, 10.216, 10.912], [9.272, 8.19, 7.784], [9.402, 6.845, 2.156], [2.785, 2.72, 3.721], [8.455, 1.519, 9.976], [6.27, 8.176, 9.197], [3.557, 7.452, 6.077], [8.498, 2.848, 4.189], [5.768, 4.637, 1.144], [6.991, 7.798, 6.598], [10.678, 0.692, 4.385], [10.202, 10.175, 6.58], [6.173, 1.911, 8.212], [6.264, 9.533, 2.495], [0.215, 1.181, 7.55], [7.539, 10.727, 8.304], [7.087, 4.999, 3.235], [3.587, 8.74, 8.822], [2.955, 1.794, 0.69], [0.921, 5.9, 0.838], [0.875, 7.32, 7.344]], "Si": [[6.044, 5.82, 2.276], [7.141, 6.565, 5.544], [0.475, 4.594, 11.045], [2.538, 0.208, 0.746]], "Sr": [[0.308, 9.469, 2.964], [4.383, 8.797, 4.179], [2.398, 6.624, 9.339], [6.183, 5.828, 10.046], [9.872, 5.777, 7.904], [4.98, 8.89, 0.075], [9.584, 5.256, 3.865], [7.259, 3.492, 6.427], [9.434, 0.369, 0.784]], "Zr": [[1.449, 7.529, 5.376], [10.16, 7.225, 0.331]]}}, "run_times": ["melt and quench on the learned potential PET-MAD-S 1.6 (with VASP's single points, to correct its pressure), 6 runs (99 to 102 atoms): 9,502 to 14,158 s each on 4 vCPUs (AMD EPYC).", "r²SCAN+rVV10 relaxation in VASP, 6 runs (99 to 102 atoms): 483 to 1,127 s each on 16 vCPUs (AMD EPYC, Intel Xeon).", "r²SCAN response to a field in VASP, 4 runs (99 to 102 atoms): 1,187 to 2,772 s each on 16 vCPUs (AMD EPYC, Intel Xeon).", "r²SCAN+rVV10 force constants in VASP, 4 runs (99 to 102 atoms): 537 to 1,228 s each on 16 vCPUs (AMD EPYC, Intel Xeon).", "r²SCAN+rVV10 elastic constants in VASP, 6 runs (99 to 102 atoms): 1,056 to 2,121 s each on 16 vCPUs (AMD EPYC, Intel Xeon).", "HSE06 levels in VASP, 4 runs (99 to 102 atoms): 296 to 408 s each on 16 vCPUs (AMD EPYC, Intel Xeon).", "r²SCAN optical spectrum in VASP, 4 runs (99 to 102 atoms): 547 to 821 s each on 16 vCPUs (AMD EPYC, Intel Xeon)."]}